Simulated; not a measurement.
{"formula": "LiAg2MnCl6", "space_group": "P1", "property": "orbital make-up of the electronic states", "method": {"name": "r²SCAN+U (U = 1.7 eV on Mn), with Löwdin's projections of the states", "program": "our DFT code", "known_error": "In our tests on eleven compounds of Cr to Ni, VASP's U, which acts on other orbitals than our DFT code's, gave the d states 1 to 9 points more of the valence edge, in one made the lowest empty state another band's, and moved the d states' centre up by up to 0.4 eV and the anion's p down by up to 0.6 in the five where those were compared, while another choice of orbitals often changes a share by 10 to 60% of itself."}, "notes": ["Our DFT code projects the states on free atoms' orbitals, made orthogonal by Löwdin's method, and our own script averages over energy, so counts and shares are approximate.", "A shell's centre is the mean energy of the middle 80% of its filled states, over all its element's atoms, and its marks are the means around their 10% and 90% points. Its count includes its share of the bonds, so a formally empty shell has one too.", "Energies are from the valence-band top, and states are counted down to −12 eV, or −17 for Cl 3p. A shell may have gaps between its marks, so its centre is a mean and needn't be a level. Weight in a distant band can pull a mark far out, and the centre too.", "The U lowers the filled states of the shell that it acts on and raises the empty ones, so these figures depend on its size.", "The shares of the highest filled and the lowest empty state are means over any states that are degenerate with them. Those within 0.3 eV can differ, since a flatter band nearby can outweigh that state.", "The rest of the states lies in shells that aren't named, such as most elements' outer s, or in no orbital, as between the atoms. Most metals' empty p shells aren't projected on, so their neighbours' counts and shares take in part of that weight.", "The remaining notes are on the crystal's structure and ground state.", "r²SCAN+U can choose the wrong magnetic order, or give one to a crystal that really has none."], "caution": "The crystal's structure or ground state is in some doubt; see the notes after the results.", "values": {"filled_shells": {"Ag 4d": {"electrons_per_atom": 9.7, "centre_eV": -2.38, "lower_mark_eV": -4.2, "upper_mark_eV": -0.6}, "Mn 3d": {"electrons_per_atom": 5.2, "centre_eV": -3.03, "lower_mark_eV": -4.3, "upper_mark_eV": -0.9}, "Cl 3p": {"electrons_per_atom": 5.6, "centre_eV": -2.54, "lower_mark_eV": -4.3, "upper_mark_eV": -0.6}}, "shares_within_0.3_eV_of_the_valence_band_top_percent": {"Cl 3p": 60, "Ag 4d": 29, "Mn 3d": 10, "the rest": 2}, "shares_within_0.3_eV_of_the_conduction_band_bottom_percent": {"Cl 3p": 59, "Ag 4d": 36, "Mn 3d": 3, "the rest": 2}, "shares_of_the_highest_filled_state_percent": {"Cl 3p": 59, "Mn 3d": 22, "Ag 4d": 18, "the rest": 2}, "shares_of_the_lowest_empty_state_percent": {"Cl 3p": 57, "Ag 4d": 38, "Mn 3d": 2, "the rest": 3}, "other_spins_edge_below_the_valence_band_top_eV": 0.11, "other_spins_edge_above_the_conduction_band_bottom_eV": 3.56, "top_and_bottom_have_opposite_spins": false}, "structure": {"cell": {"a": 6.52, "b": 6.53, "c": 6.607, "alpha": 68.64, "beta": 63.42, "gamma": 75.32}, "sites": [["Li", "1a", 0, 0, 0], ["Ag", "1a", 0.3252, 0.3533, 0.1768], ["Ag", "1a", 0.971, 0.6624, 0.7242], ["Mn", "1a", 0.6466, 0.3431, 0.5407], ["Cl", "1a", 0.3455, 0.129, 0.929], ["Cl", "1a", 0.342, 0.5889, 0.3918], ["Cl", "1a", 0.5983, 0.6161, 0.7336], ["Cl", "1a", 0.6588, 0.1296, 0.2846], ["Cl", "1a", 0.9773, 0.104, 0.6233], ["Cl", "1a", 0.965, 0.5949, 0.138]], "relaxed_in": "r²SCAN+U (U = 1.7 eV on Mn)", "starting_structure": "a calculated one from the Alexandria database"}, "ground_state": {"method": "r²SCAN+U", "program": "our DFT code", "energy_above_hull_meV_per_atom": 42, "magnetic_order": "ferrimagnetic"}, "notes_on_the_results": {"notes": ["The remaining notes are on the crystal's structure and ground state.", "The electrons with a U may settle in several states, and this is the lowest that a search found in this cell.", "The crystal has moments on Ag, which has no U, and in our tests on such compounds so narrow a gap in r²SCAN+U was typically a seventh of HSE06's."]}, "run_times": {"this_property": ["Our DFT code, r²SCAN+U single point with density of states (10 atoms, 5×5×5 k-mesh, 900-point k-mesh for the density of states, spin-polarised): 4.0 min on 16 vCPUs (Intel Xeon)."]}}